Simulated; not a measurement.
{"material": "amorphous Ge₄₀Te₆₀", "nominal_atomic_percent": {"Ge": 40.0, "Te": 60.0}, "how_its_cells_were_made": "A learned potential (a NEP) cooled 6 melts of about 100 atoms (starting temperature 1200 K) at 0.7 to 2.1 K/ps, under 0.3 GPa, and another, PET-MAD, annealed them. VASP, in r²SCAN+rVV10 without spin, then relaxed each glass's atoms and volume at 0 K. The melts were cooled under a load, which was chosen to bring six trial glasses near their measured densities. So fast a quench leaves more disorder than a real glass has, and the composition may really crystallise or unmix.", "cell": "Number 3 of 6. One cell's values scatter about the glass's.", "atoms_in_the_cell": {"Ge": 40, "Te": 60}, "structure": {"method": "A learned potential's quench, last relaxed in r²SCAN+rVV10 by our DFT code.", "cubic_cell_side_angstrom": 14.664, "positions_angstrom": {"Ge": [[11.58, 7.52, 13.98], [14.5, 0.35, 2.19], [3.05, 1.72, 7.38], [4.65, 10.11, 1.71], [7.04, 7.5, 14.39], [11.22, 10.59, 3.02], [9.3, 11.03, 8.86], [12.28, 1.87, 5.07], [12.47, 4.2, 9.14], [0.69, 2.09, 10.39], [8.74, 7.52, 2.93], [0.26, 13.49, 12.61], [7.66, 10.2, 4.73], [4.81, 7.66, 2.91], [8.54, 1.09, 4.39], [14.34, 9.95, 12.33], [12.27, 5.49, 12.73], [9.45, 4.21, 6.68], [3.12, 1.06, 13.2], [4.76, 0.14, 4.66], [6.16, 10.8, 13.0], [2.43, 12.11, 3.84], [10.3, 14.27, 10.49], [6.17, 6.97, 7.99], [13.39, 13.38, 9.15], [2.45, 7.76, 8.56], [7.53, 2.45, 12.23], [5.55, 10.14, 9.14], [1.17, 3.7, 14.66], [7.02, 12.91, 2.09], [10.51, 7.66, 10.62], [0.57, 12.54, 5.6], [4.44, 5.06, 14.21], [1.12, 8.73, 4.95], [6.19, 2.98, 6.77], [10.96, 13.83, 2.11], [1.18, 5.88, 2.81], [1.98, 10.81, 10.96], [6.19, 14.61, 9.77], [12.78, 9.85, 7.3]], "Te": [[6.57, 0.85, 2.46], [3.92, 2.81, 5.16], [9.66, 8.85, 12.76], [4.6, 11.84, 10.94], [3.75, 9.66, 7.29], [13.08, 4.4, 4.77], [9.31, 13.11, 0.16], [6.86, 0.32, 6.48], [11.21, 1.73, 2.61], [6.41, 4.77, 12.15], [0.31, 11.36, 8.05], [12.9, 2.24, 11.15], [5.14, 11.87, 4.13], [9.54, 2.63, 13.87], [13.88, 7.42, 3.53], [3.0, 13.83, 6.99], [10.71, 5.99, 1.3], [4.76, 2.28, 9.27], [13.06, 8.3, 10.34], [8.6, 12.23, 11.05], [14.39, 0.38, 5.93], [1.94, 6.35, 0.39], [13.36, 10.7, 4.76], [5.07, 12.5, 0.23], [9.59, 8.46, 8.35], [7.79, 9.59, 1.45], [10.33, 5.01, 10.89], [13.48, 9.11, 0.04], [2.48, 8.19, 11.17], [10.65, 1.86, 7.16], [7.81, 4.87, 8.68], [13.22, 12.69, 1.51], [0.65, 3.33, 2.95], [2.36, 3.41, 11.95], [6.45, 8.14, 10.47], [14.19, 5.78, 10.9], [1.97, 10.1, 2.25], [9.85, 12.72, 4.16], [0.03, 0.94, 14.18], [0.85, 3.1, 7.99], [4.58, 8.75, 13.97], [2.47, 14.3, 2.49], [11.38, 5.91, 6.71], [1.77, 11.62, 13.61], [3.81, 2.66, 0.63], [0.23, 7.34, 7.25], [10.09, 8.91, 4.84], [8.07, 3.81, 4.49], [3.02, 6.56, 4.57], [3.88, 5.59, 8.39], [12.95, 4.2, 0.22], [10.79, 0.24, 13.2], [6.7, 7.61, 4.84], [5.97, 0.4, 12.58], [1.54, 14.28, 10.4], [6.07, 5.64, 1.63], [7.18, 11.38, 7.34], [11.22, 12.29, 7.65], [12.75, 12.2, 11.63], [8.5, 1.59, 9.89]]}}, "density": {"method": "The volume that VASP's r²SCAN+rVV10 gave after the learned potential's quench.", "known_error": "It was about 4% under the measured density in 32 chalcogenide glasses and films.", "g_per_cm3": 5.56}, "thermal_conductivity": {"method": "Calculated by the harmonic theory of Allen and Feldman, in r²SCAN+rVV10 without spin, by our plane-wave PAW DFT code. That relaxed the cell's atoms again at its volume, to 0.003 eV/Å, and found its force constants by perturbation theory, at 300 eV and Γ. They were interpolated to 4×4×4 wavevectors. The long-ranged forces of the Born charges are left out in this cell, where the filled and empty levels at that k-point, which may be a defect's, lie within 0.5 eV, and the levels there are smeared by 0.05 eV. A mode's diffusivity sums its couplings to the others by the heat flux, and we gave that sum's delta function a Gaussian's standard deviation of 0.3 meV, which is four spacings of the lower half of the modes. The modes have Bose–Einstein statistics, and the structure is frozen at every temperature. Anharmonicity, the long free paths of sound waves, any electrons' heat and a film's interfaces are left out.", "known_error": "It usually reads low, and it failed its check on changes. For about 35 chalcogenide glasses and films at room temperature, it gave a median of about 0.75 of the measured value, and 0.6 to 1.15 for eight in ten. Most bulk selenides read about 0.7, as did Ge₂Sb₂Te₅, the best-measured film, while one laboratory's films and two Te-rich glasses mostly read high. It followed the changes among bulk Ge–Ga–Se glasses, but among like tellurides it did worse than assuming none. Other temperatures are unchecked, and many such glasses soften or crystallise below 600 K.", "at_300_k_w_per_m_k": 0.161, "along_x_y_and_z_at_300_k_w_per_m_k": [0.176, 0.15, 0.157], "by_temperature_w_per_m_k": {"100 K": 0.151, "150 K": 0.157, "200 K": 0.159, "250 K": 0.16, "300 K": 0.161, "400 K": 0.161, "500 K": 0.162, "600 K": 0.162}}, "notes_on_the_results": {"remarks": ["5 of the 6 melts showed Bragg peaks at first, and ended amorphous only when cooled again, faster."]}, "run_times": ["r²SCAN+rVV10 relaxation, perturbation theory and Allen–Feldman sums in our DFT code (100 atoms): 1,063 s on 16 vCPUs (AMD EPYC)."]}